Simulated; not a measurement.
{"formula": "Mo2OCl8", "space_group": "C2/m", "property": "Bader charges", "method": {"name": "r²SCAN+U+rVV10 (U = 2.7 eV on Mo), with Bader's analysis of the density", "program": "our DFT code", "known_error": "In our tests on over 100 crystals, our DFT code's and VASP's mean charges of an element differed by 0.01 e in the median, and by about 0.3 e at most, in perchlorates, where our DFT code's match a calculation with all the electrons."}, "notes": ["Sites are numbered by element in the order of the structure's list, and are given only where an element's atoms differ by 0.05 e or more.", "A Bader charge is not an oxidation state: in a salt it's usually smaller, and in an alloy it also counts how the atoms share the space.", "Our own script averages the atoms' charges, and gives any maximum of the density on a bond between two like atoms of a non-metal or metalloid to those atoms.", "The remaining notes are on the crystal's structure and ground state.", "r²SCAN+U+rVV10 can choose the wrong magnetic order, or give one to a crystal that really has none.", "A U can give moments to a compound with one d electron that really has none, as it does the metal SrVO₃, and VO₂, whose ions really pair."], "caution": "The crystal's structure or ground state is in some doubt; see the notes after the results.", "structure": {"cell": {"a": 10.792, "b": 7.93, "c": 6.692, "beta": 99.01}, "sites": [["Mo", "4i", 0.0807, 0, 0.2633], ["O", "2a", 0, 0, 0], ["Cl", "4i", 0.1399, 0, 0.6395], ["Cl", "4i", 0.2809, 0, 0.2087], ["Cl", "8j", 0.068, 0.2876, 0.2891]], "relaxed_in": "r²SCAN+U+rVV10 (U = 2.7 eV on Mo)", "starting_structure": "a calculated one from the Alexandria database"}, "values": {"mean_charges_e": {"Mo": 2.24, "O": -0.9, "Cl": -0.45}, "charges_of_unlike_sites_e": {"Cl1": -0.54, "Cl2": -0.39, "Cl3": -0.43}, "mean_basin_volumes_Å3": {"Mo": 11.2, "O": 13.6, "Cl": 30.1}}, "ground_state": {"method": "r²SCAN+U+rVV10", "program": "our DFT code", "energy_above_hull_meV_per_atom": 50, "magnetic_order": "ferromagnetic", "kind_of_order_is_decided_in_this_method": false}, "notes_on_the_results": {"notes": ["The basins leave out 2% of the cell, where the density is under 0.001 electrons per bohr³.", "The remaining notes are on the crystal's structure and ground state.", "Another structure of this formula, one from the Materials Project in space group P2/c, lies 35 meV per atom below the crystal.", "The magnetic order is undecided, since the lowest states are too close to rank with confidence.", "The gap depends on the order: in r²SCAN+U+rVV10 and on the same k-points, another state, with opposed spins and no net moment, has a gap that is 0.14 eV wider.", "A U works against bonds between atoms of Mo or W, and favours moments in their place. In this crystal, atoms of Mo or W have moments, and their polyhedra share edges or faces. Not all such neighbours really bond. But if these do, their moments, their couplings and the gap may be false, and a form with shorter bonds may be more stable. An oxide may also seem much more stable than it is: of 36 with such moments, the U lowered the energy above the hull in 28, and by over 100 meV per atom in 11.", "The gap in r²SCAN+U+rVV10 may be too narrow, but a U on Mo or W can also open a gap in a crystal that is really a metal."]}, "run_times": {"this_property": ["Our DFT code, r²SCAN+U+rVV10 single point with Bader charges (11 atoms, 144 k-points, spin-polarised): 35 s on 16 vCPUs (Intel Xeon)."]}}